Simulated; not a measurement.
{"formula": "RhGa", "space_group": "Pm-3m", "property": "relaxed structure and formation energy", "method": {"name": "r²SCAN", "program": "dft", "known_error": "On alloys and other crystals with few anions or none in our tests, it missed measured formation enthalpies by 0.05 eV per atom and volumes by 1.5% on average."}, "notes": ["A learned potential took the relaxation's first steps, and DFT finished it. No distortion of lower symmetry was looked for, except any that an order of spins or orbitals brings, so the crystal may be unstable against one.", "The hull is built from a list of measured and predicted phases of these elements, in the same method. Most of those were relaxed by a learned potential and then loosely by DFT, which in a few left the potential's cell as it was.", "In our tests the cohesive energies of 22 transition metals missed by 0.4 eV per atom on average, and a compound carries its elements' errors in proportion.", "The states at the Fermi level are averaged over about 0.1 eV.", "The formation energy is relative to fcc Rh and α-Ga.", "Our list of phases has no other structure of this formula, so none was compared."], "values": {"formation_energy_eV_per_atom": -0.727, "energy_above_hull_meV_per_atom": 0, "cohesive_energy_eV_per_atom": 4.87, "band_gap_eV": 0.0, "states_at_fermi_level_per_eV_per_atom": 0.3, "unenhanced_sommerfeld_coefficient_mJ_per_K2_per_mol_of_atoms": 0.7, "density_g_per_cm3": 10.59, "volume_Å3_per_atom": 13.54, "magnetic_order": "none", "dimensions_of_bonding": 3, "is_polar": false, "nearest_neighbours_Å": {"Rh–Ga": 2.6}, "neighbours": {"Rh": "8 Ga at 2.60 Å and 6 Rh at 3.00 Å", "Ga": "8 Rh at 2.60 Å and 6 Ga at 3.00 Å"}, "lowest_mixture_of_other_formulas": [{"formula": "Rh5Ga6", "space_group": "Immm", "share_of_atoms": 0.5, "formation_energy_eV_per_atom": -0.684, "structure_is_from": "Alexandria"}, {"formula": "Rh6Ga5", "space_group": "Immm", "share_of_atoms": 0.5, "formation_energy_eV_per_atom": -0.654, "structure_is_from": "Alexandria"}], "energy_above_that_mixture_meV_per_atom": -59}, "measured": ["Measured at an unlisted temperature: a = 3.003 Å (Schulz et al., Journal of Phase Equilibria, 1991; COD 1540930). The relaxed volume is the same.", "The measured enthalpy of formation is −0.759 ± 0.024 eV per atom, by direct synthesis calorimetry, taken here to be of the form with space group Pm-3m (Meschel and Kleppa, Journal of Alloys and Compounds, 2000).", "A measured enthalpy of formation is usually for about 298 K, and from the elements in their standard states. It includes zero-point motion and the heat that the compound and its elements take up from 0 K, which a calculated formation energy leaves out.", "Measured: formation enthalpy -146 kJ/mol (give or take 0.024, by direct synthesis calorimetry).", "Measured: formation enthalpy -146.4 kJ/mol (powder, high-temperature direct synthesis calorimetry).", "Measured: volume 13.55 Å³/atom (diffraction)."], "structure": {"cell": {"a": 3.003}, "sites": [["Rh", "1a", 0, 0, 0], ["Ga", "1b", 0.5, 0.5, 0.5]], "relaxed_in": "r²SCAN", "before_relaxation": {"source": "a measured one from the Crystallography Open Database", "space_group": "Pm-3m", "cell": {"a": 3.003}, "sites": [["Rh", "1a", 0, 0, 0], ["Ga", "1b", 0.5, 0.5, 0.5]]}}, "notes_on_the_results": {"notes": ["The relaxed crystal is itself among the listed phases, one from the Materials Project, and the Materials Project or the COD lists a sample in its space group.", "No lower state came from starting with parallel spins.", "Its electrons could fill whole bands, but these overlap the next by at least 1.46 eV."]}, "run_times": {"relaxation_and_ground_state": ["r²SCAN single point, 4 runs (2 atoms): from 3 s (2,048 k-points, light settings) to 6 s (500 k-points, spin-polarised) on 4 vCPUs, summing to 16 s.", "r²SCAN relaxation, 2 runs (2 atoms): 7 s (8,788 k-points, 3 steps) and 18 s (3,456 k-points, 4 steps) on 4 vCPUs (AMD EPYC).", "r²SCAN single point with band energies (2 atoms, 1,458 k-points, bands at 288 k-points): 4 s on 4 vCPUs (Intel Xeon).", "Together these used 3.0 vCPU-minutes."]}}